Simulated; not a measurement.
{"formula": "AgAl2OCl5", "space_group": "Pbca", "property": "band gap", "method": {"name": "HSE06, without phonons or spin–orbit coupling, but for the values that name the coupling", "program": "dft", "known_error": "In our tests on crystals other than halides to which it gave 4 to 6 eV, HSE06 missed 14 measured band gaps by 0.4 eV on average, nearly always too narrow, and 28 edges of absorption by as much, either way."}, "structure": {"cell": {"a": 11.295, "b": 12.349, "c": 13.056}, "sites": [["Ag", "8c", 0.0203, 0.154, 0.1938], ["Al", "8c", 0.0156, 0.6056, 0.0011], ["Al", "8c", 0.2085, 0.0401, 0.6368], ["O", "8c", 0.0882, 0.0111, 0.5544], ["Cl", "8c", 0.0568, 0.2116, 0.3869], ["Cl", "8c", 0.1178, 0.6883, 0.8893], ["Cl", "8c", 0.1295, 0.0181, 0.0711], ["Cl", "8c", 0.1781, 0.5327, 0.2834], ["Cl", "8c", 0.2164, 0.2131, 0.6454]], "relaxed_in": "r²SCAN", "starting_structure": "a measured one from the Crystallography Open Database"}, "values": {"band_gap_eV": 4.98, "gap_type": "direct", "valence_top_at": "Γ", "conduction_bottom_at": "Γ", "least_direct_gap_eV": 4.98, "band_gap_with_spin_orbit_eV": 4.95}, "ground_state": {"method": "r²SCAN", "program": "dft", "energy_above_hull_meV_per_atom": 4, "band_gap_eV": 3.98, "magnetic_order": "none"}, "notes_on_the_results": {"notes": ["The gap with spin–orbit coupling is HSE06's, less the 0.03 eV that the coupling takes from the gap in r²SCAN on this structure."]}, "run_times": {"this_property": ["HSE06 single point with band energies (72 atoms, 2 k-points, bands at 6 k-points): 1.8 min on 32 vCPUs (Intel Xeon).", "r²SCAN+SOC single point with band energies (72 atoms, 8 k-points, with a search for the band edges over many further k-points): 9.7 min on 16 vCPUs (Intel Xeon).", "Together these used 3.5 vCPU-hours.", "Of these, the runs added for a study of the band edges with spin–orbit coupling (methods run: r²SCAN+SOC) used 2.6 vCPU-hours.", "A calculation may also rest on runs that weren't added for it."]}}